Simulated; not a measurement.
{"formula": "BaHfSe3", "space_group": "P6_3/mmc", "property": "electric field gradients and quadrupole couplings", "method": {"name": "r²SCAN+rVV10", "program": "dft", "known_error": "In our tests on 74 crystals, 83 quadrupole couplings of various elements lay typically 10% from the measured ones, and within 25% four times in five, though small ones can be far off."}, "notes": ["The gradients are for atoms at rest. Vzz is the tensor's principal value of largest size. A coupling is the size of eQVzz/h, for the isotope's tabulated quadrupole moment Q (Stone, IAEA, INDC(NDS)-0833, 2021).", "Spin–orbit coupling is left out, which can move the gradients at and beside Hf. In our tests it moved some heavy elements' by next to nothing, and Bi's in Bi₂Se₃ by over half."], "caution": "Some of these results are doubtful; see the notes after them.", "structure": {"cell": {"a": 7.155, "c": 6.322}, "sites": [["Ba", "2c", "1/3", "2/3", 0.25], ["Hf", "2a", 0, 0, 0], ["Se", "6h", 0.8279, 0.6558, 0.25]], "relaxed_in": "r²SCAN+rVV10", "starting_structure": "a guess, made by putting other elements into another crystal's structure, and relaxing or resizing it with learned potentials"}, "values": {"sites": {"Ba": {"Vzz_1e21_V_per_m2": 5.29, "asymmetry": 0.0, "Vzz_axis": "along c", "isotope": "137Ba", "quadrupole_coupling_size_MHz": 30.2, "highest_NQR_line_MHz": 15.1}, "Hf": {"Vzz_1e21_V_per_m2": -13.1, "asymmetry": 0.0, "isotope": "177Hf", "quadrupole_coupling_size_MHz": 1064, "highest_NQR_line_MHz": 228}, "Se": {"Vzz_1e21_V_per_m2": -3.64, "asymmetry": 0.29}}}, "ground_state": {"method": "r²SCAN+rVV10", "program": "dft", "energy_above_hull_meV_per_atom": 61, "magnetic_order": "none"}, "notes_on_the_results": {"notes": ["At Hf and Se, a coarser mesh of k-points may change the gradient by up to a quarter, or by 0.04 × 10²¹ V/m² where it is small.", "The remaining notes are on the crystal's structure and ground state.", "The crystal lies 61 meV per atom above another structure of this formula, one from our own calculations in space group Pnma.", "The ground state's bands, in r²SCAN+rVV10, touch or overlap only slightly, and that functional can close a real gap."]}, "run_times": {"this_property": ["r²SCAN+rVV10 single point with electric field gradients, 2 runs (10 atoms): 8 s (810 k-points) and 34 s (1,872 k-points) on 16 vCPUs."]}}